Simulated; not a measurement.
{"formula": "IrSF", "space_group": "P3m1", "property": "Raman spectrum", "method": {"name": "harmonic modes at Γ, from force constants by displacements in r²SCAN+rVV10, and Born charges and Raman tensors by perturbation theory in r²SCAN, with Placzek's formula for a powder's areas at 532 nm and 300 K, off resonance", "program": "The DFT code, with our own scripts for the modes, their symmetries and their areas", "known_error": "In our tests on 40 insulators, half of 110 measured Raman lines were met within 1.4%, and nine in ten within 7%; the line of largest area was the one that is measured strongest in 8 of 10 crystals (whose spectra we took from memory), and no efficiency was set against a measured one."}, "notes": ["Strongest means of largest area. Widths aren't calculated, and a narrow line may stand taller.", "Only a few kinds of bond are examined in naming a mode's motion, so it may also stretch others.", "Polar modes are given at their transverse frequencies, with only the Raman area that is scattered within about 15 cm⁻¹ of those. Their longitudinal and oblique waves scatter at other frequencies, and are left out of the lines, the total and the shares.", "Stability away from Γ wasn't calculated.", "The values leave out spin–orbit coupling.", "The remaining notes are on the crystal's structure and ground state.", "In our tests on compounds of Rh, Ir, Pd, Pt or Au with oxygen or a halogen, the gap in r²SCAN+rVV10 was typically 30 to 50% narrower than HSE06's, which may itself be too wide.", "With spin–orbit coupling a gap in r²SCAN+rVV10 is usually too narrow, so it needn't be nearer the real one than the gap without."], "caution": "Some of these results are doubtful; see the notes after them.", "structure": {"cell": {"a": 3.35, "c": 4.697}, "sites": [["Ir", "1a", 0, 0, 0], ["S", "1b", "1/3", "2/3", 0.241], ["F", "1c", "2/3", "1/3", 0.7481]], "relaxed_in": "r²SCAN+rVV10", "starting_structure": "a calculated one from the Alexandria database"}, "values": {"lines_allowed_by_symmetry": 4, "strongest_line_cm-1": 325, "strongest_line_percent_of_area": 57, "strongest_line_efficiency_1e-9_per_cm_per_sr": 4700, "total_efficiency_1e-9_per_cm_per_sr": 8300, "lines": [{"frequency_cm-1": 249, "symmetry": "E", "area_percent_of_strongest": 54, "kinetic_energy_and_motion": "F 91%; stretches Ir–F"}, {"frequency_cm-1": 325, "symmetry": "A1", "area_percent_of_strongest": 100, "kinetic_energy_and_motion": "F 91%; stretches Ir–F"}, {"frequency_cm-1": 404, "symmetry": "E", "area_percent_of_strongest": 7, "kinetic_energy_and_motion": "S 82%, Ir 16%; stretches Ir–S"}, {"frequency_cm-1": 473, "symmetry": "A1", "area_percent_of_strongest": 15, "kinetic_energy_and_motion": "S 83%, Ir 16%; stretches Ir–S"}], "optical_modes_by_where_symmetry_allows_them": {"Raman and infrared": "2A1 + 2E"}, "mean_electronic_permittivity": 8.62}, "ground_state": {"method": "r²SCAN+rVV10", "program": "dft", "energy_above_hull_meV_per_atom": 23, "magnetic_order": "none"}, "notes_on_the_results": {"notes": ["In the vibration at 325 cm⁻¹, with the largest move of an atom taken as 0.1 Å, the first-order changes of length include +0.06 Å for Ir–F (2.27 Å long).", "With a least direct gap of only 2.24 eV in r²SCAN+rVV10, the Raman strengths are rough, and in our test a gap of 1.2 eV gave ZnO the wrong strongest line. They grow fast as a gap narrows, so any error in the gap shows in them, and a laser of 2.33 eV that is near the real gap, or above it, gives other strengths, by resonance."]}, "run_times": {"this_property": ["r²SCAN+rVV10 finite-difference Γ-point phonons with their ground state (3 atoms, 384 k-points): 17 s on 4 vCPUs (Intel Xeon).", "r²SCAN DFPT permittivity and Born charges with their ground state (3 atoms, 384 k-points, further k-points of its own for the field's response): 13 s on 4 vCPUs (Intel Xeon).", "r²SCAN DFPT Raman tensors and χ⁽²⁾ with their ground state (3 atoms, 245 k-points, 968-point k-mesh for the density and further k-points of its own for the field's response): 18 s on 16 vCPUs (Intel Xeon).", "Together these used 6.8 vCPU-minutes."]}}